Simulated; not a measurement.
{"film": "amorphous In–Ga–Zn oxide (In:Ga:Zn = 1:3:6)", "defect": "an oxygen vacancy", "method": "Plane-wave PAW DFT in VASP 6.6.1, with the potentials In_d, Ga_d_GW, Zn, O and H, at 450 eV, in a periodic amorphous cell of about 72 metal atoms, made self-consistent at the one k-point (¼, ¼, ¼). Each run begins with a rough one in PBEsol, which in a charged cell gives a BRMIX warning, as it starts from neutral atoms. Every run is a single point at a structure that r²SCAN relaxed in our DFT code, in a cell that a learned potential had quenched. A defect's structure is a minimum from a search about one site. It needn't be the lowest there, nor its charge the stable one. The cell has one defect for about 100 O, and a uniform background cancels any charge. Its O are matched to the perfect film's by the least movement, which also names any vacant site, and a distance from the defect is from the nearest of that site and its H. r²SCAN and LAK are meta-GGAs, and HSE06 is a screened hybrid. A quadrupole coupling, as NMR sees it, is C_Q = eQV_zz/h, where V_zz is the largest principal value in size of the electric field gradient at the nucleus, with the atoms at rest and no spin. η is that tensor's asymmetry, from 0 to 1, and near 1 the sign of C_Q means little. Q is 2.85783 for ²H, −25.58 for ¹⁷O, 772 for ¹¹⁵In, 107 for ⁷¹Ga and 122 for ⁶⁷Zn, in mb (Pyykkö, Mol. Phys. 116, 1328, 2018), the last good to 8%. The cores are frozen, so their polarisation is left out. The atoms described are any H, any hydroxyl's O, the nearest metal to any H on metal and, where electrons are trapped, the nearby metal or pair of metals whose spheres gain most s electrons in r²SCAN. Beside an H, those must also match the metals that hold the electrons in our DFT code. If that leaves no O or no metal, the most changed one is added, which is that within 4 Å whose 1s level the defect moves most, up or down. In, Ga and Zn count as bonded to O within 2.65, 2.35 and 2.5 Å, and to H within 2.45, 2.2 and 2.25, and H to O within 1.3.", "film's_making": "The film is modelled by 8 cubic, periodic and stoichiometric cells of 154 atoms, with no surface and no hydrogen of their own. A learned potential cooled each from a melt, at 10 K/ps from 1,900 to 700 K, at no pressure. r²SCAN relaxed the cells to zero pressure, though a cube keeps a shear stress of about 1 GPa, and aged them: it put a vacancy (neutral, and +2) or a proton at each O, or a hydride beside each metal atom, relaxed, undid that and relaxed again, and kept any form that was over 0.04 eV lower with no O–O or metal–metal bond. A wider search can still find lower ones. A sputtered or ALD film isn't made so, and its structure may differ.", "known_errors": "Against PySCF's r²SCAN with all electrons in 11 small molecules, the gradients at In, Ga and Zn were on average 10 to 12% too small with the usual potentials, and 2 to 4% with semicore ones, which free the next s and p shells. With either they were about 4% too small at O, and 3% too large at H. In four cells of amorphous InGaZnO₄, semicore potentials raised In's by 10%, Ga's by 9% and Zn's by 4%. No value here is corrected for that. In five defects' cells with the usual potentials, a cutoff of 600 eV or four k-points moved an element's in r²SCAN by under 1% on average. No larger cell was tried, and no second code has repeated a film.", "lab_check": "Against seven measured couplings of Zn, Ga and O in crystalline oxides and hydroxides, r²SCAN's median miss was 20%, which misses our bar of 15%, LAK's 20% and HSE06's 18%. r²SCAN's were 20 to 26% too small at three Ga, 43% at the one Zn, and up to 17% too large at three O. With semicore potentials, which we tried afterwards, its median miss was 18%. We found none at In or H, or in a film.", "series": "Quadrupole couplings: oxygen vacancies in amorphous In–Ga–Zn oxide (In:Ga:Zn = 1:3:6)", "cell": {"name": "cell 8, site 132", "atoms_with_no_defect": "In7 Ga21 Zn42 O84", "side_Å": 12.48, "film's_density_g/cm³": 5.44}, "charge": "0", "metals_about_the_vacant_site_in_the_perfect_film": "GaZn3", "atoms_within_4_Å_of_the_defect_or_described_below,_by_their_numbers_in_this_cell,_xyz_in_Å": "the vacant site: 0.00 0.00 0.00; Ga 14: 1.06 -0.49 1.14; Zn 29: 0.16 1.67 -0.03; Zn 39: -1.70 -0.21 0.50; O 97: -1.53 -2.11 -0.20; Zn 36: -0.88 -1.62 -2.00; O 139: 2.55 -0.98 0.12; O 115: -0.87 2.03 -1.68; O 136: 0.42 -2.01 2.00; Zn 48: 2.31 -0.74 -1.74; O 124: -1.99 -0.07 2.37; O 135: -0.25 2.64 1.72; O 107: 1.80 0.40 2.61; O 99: 1.85 0.93 -2.57; O 83: -3.23 0.27 -0.75; O 127: 0.99 -2.00 -2.55; O 117: -1.12 -0.18 -3.24; O 75: 2.02 2.78 -0.24; Zn 32: -2.44 1.04 -2.33; Ga 15: 0.85 1.94 3.00; Zn 63: 0.17 1.43 -3.43; In 2: -0.43 -3.60 0.93", "nuclei": [{"nucleus": "¹⁷O of atom 97", "is": "the most changed O within 4 Å", "neighbours_(and_how_many_O_each_metal_has)": "Ga at 1.90 Å (4 O), Zn at 1.97 Å (4 O), Zn at 2.03 Å (3 O), In at 2.17 Å (5 O)", "from_the_defect_Å": 2.61, "in_the_perfect_film": "Ga at 1.87 Å (4 O), Zn at 2.01 Å (4 O), Zn at 2.06 Å (4 O), In at 2.15 Å (5 O)", "moved_from_there_Å": 0.09, "in_the_perfect_film_in_r²SCAN": {"C_Q_MHz": 2.58, "η": 0.59}, "C_Q_MHz": {"r²SCAN": 2.13, "LAK": 2.04, "HSE06": 2.24}, "η": {"r²SCAN": 0.12, "LAK": 0.14, "HSE06": 0.06}}, {"nucleus": "⁷¹Ga of atom 14", "is": "a metal with a share of the trapped electrons", "neighbours": "O at 1.86, 1.87 and 1.87 Å; nearest metal Zn at 2.61 Å", "from_the_defect_Å": 1.63, "in_the_perfect_film": "O at 1.82, 1.83, 1.85 and 1.87 Å; nearest metal Zn at 3.10 Å", "moved_from_there_Å": 0.31, "s_electrons_gained_in_r²SCAN": 0.07, "in_the_perfect_film_in_r²SCAN": {"C_Q_MHz": 10.3, "η": 0.76}, "C_Q_MHz": {"r²SCAN": -5.7, "LAK": -6.6, "HSE06": -5.9}, "η": {"r²SCAN": 0.85, "LAK": 0.87, "HSE06": 0.98}}, {"nucleus": "⁶⁷Zn of atom 29", "is": "a metal with a share of the trapped electrons", "neighbours": "O at 1.98, 2.04 and 2.18 Å; nearest metal Ga at 2.61 Å", "from_the_defect_Å": 1.67, "in_the_perfect_film": "O at 1.96, 1.97, 2.00 and 2.07 Å; nearest metal Zn at 3.00 Å", "moved_from_there_Å": 0.32, "s_electrons_gained_in_r²SCAN": 0.06, "in_the_perfect_film_in_r²SCAN": {"C_Q_MHz": 16.1, "η": 0.77}, "C_Q_MHz": {"r²SCAN": 17.2, "LAK": 18.1, "HSE06": 18.3}, "η": {"r²SCAN": 0.76, "LAK": 0.67, "HSE06": 0.68}}], "other_atoms_within_4_Å": {"columns": "the atom (and its neighbours), its distance from the defect in Å, C_Q in MHz in the perfect film in r²SCAN, the same here in r²SCAN, LAK and HSE06, and η here in r²SCAN", "rows": ["Zn 39 (3 O, was 4 O) 1.78 24.1 -20.4 -20.3 -21.2 0.52", "Zn 36 (4 O) 2.72 -17.8 27.3 27.9 27.6 0.69", "O 139 (GaZn2, was GaZn3) 2.73 2.57 3.21 3.02 3.37 0.61", "O 115 (Zn4) 2.77 -2.39 -2.91 -2.81 -2.94 0.53", "O 136 (InGaZn) 2.87 3.94 4.19 3.94 4.35 0.60", "Zn 48 (4 O) 2.98 -15.4 -16.8 -16.9 -17.4 0.29", "O 124 (Zn3) 3.10 5.22 5.27 4.98 5.45 0.26", "O 135 (InGaZn) 3.16 5.39 5.29 5.01 5.44 0.65", "O 107 (InGa2) 3.20 5.36 4.98 4.69 5.19 0.28", "O 99 (GaZn2) 3.30 4.60 4.38 4.11 4.54 0.34", "O 83 (GaZn2) 3.33 5.34 5.23 4.93 5.39 0.63", "O 127 (GaZn3) 3.38 -3.04 -2.76 -2.73 -2.85 0.86", "O 117 (Zn4) 3.44 1.01 -1.36 -1.32 -1.37 0.54", "O 75 (Ga2Zn2) 3.44 1.46 2.09 2.01 2.19 0.38", "Zn 32 (4 O) 3.53 14.5 15.3 15.6 15.7 0.56", "Ga 15 (4 O) 3.67 19.8 19.2 19.3 20.0 0.96", "Zn 63 (4 O) 3.72 -19.9 -18.9 -19.2 -19.7 0.93", "In 2 (5 O) 3.75 219 253 250 265 0.69"]}, "run_times": ["r²SCAN ground state, with core levels and field gradients, in VASP, 2 runs (153 to 154 atoms): 494 to 713 s each on 16 vCPUs (AMD EPYC).", "LAK ground state, with core levels and field gradients, in VASP (153 atoms): 650 s on 16 vCPUs (Intel Xeon).", "HSE06 ground state, with core levels and field gradients, in VASP (153 atoms): 2,633 s on 16 vCPUs (AMD EPYC)."]}